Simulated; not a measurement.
{"material": "I4/mmm WSi₂(001) on Fm-3m PaN(100)", "family": "joints between two conductors", "design": {"substrate": "PaN", "film": "WSi2", "fit": 1}, "method": "One abrupt interface between two stoichiometric slabs in vacuum, at 0 K, with the film strained to the substrate. Indices are on the axes of each space group's standard setting. Each crystal was relaxed beforehand in r²SCAN+rVV10 in VASP. The learned potential PET-MAD ranked its faces and endings, and with D3 chose the arrangement, and but for magnetic metals and some other magnets set the film's thinning and inner displacements and each slab's far face, which DFT holds as they are. r²SCAN+rVV10 in our DFT code (PAW, 480 eV, dipole correction) relaxed up to 6 Å on each side of the interface, and the same atoms of each slab alone, for up to three pairs of endings. The values are those of the pair with the highest work of separation less the cost of its two cuts, which is the potential's less what the bare slabs gain in DFT.", "check_against_measurements": {"summary": "The works were compared with published values for 30 pairs. The 6 pairs of solid elements, whose values rest on estimated surface energies, were 0.27 J/m² off (root mean square), but the 24 of a metal on a carbide, nitride or boride, mostly measured as liquid drops and then raised by 28% (the median by which the solid metals' calculated surface energies exceed their liquids' measured surface tensions), were 1.3 J/m² too high on average, and their differences hardly beat predicting none (1.15 against 1.26 J/m²). The work functions of 41 faces, nearly all of elements, were 0.31 eV off, and 0.11 eV too low on average. Works between other compounds, and the distance, are unchecked. About a fifth of the library was added after this comparison: most of its magnets, ordered alloys and semimetals, every crystal of over 24 atoms, and those with Pr, Nd or a noble gas.", "properties": {"work of separation": {"bar": "missed, with an error in a change of 1.18 J/m², against a bar of 0.45 and 1.44 for predicting no change", "least_change_taken_as_resolved": "1.45 J/m²"}, "contact potential": {"bar": "missed, with an error in a change of 0.41 eV, against a bar of 0.30 and 0.82 for predicting no change", "least_change_taken_as_resolved": "0.45 eV"}}}, "warnings": ["Nothing tests how far the two crystals would react in time, or whether this interface could be grown. Other faces, endings or oxygen contents can give very different values."], "substrate": {"formula": "PaN", "space_group": "Fm-3m", "lattice_lengths_A": [4.935, 4.935, 4.935], "face": "(100)", "cells_in_the_ending": 1, "outer_planes_before_relaxing": "PaN, PaN at 2.5 Å", "on_the_relaxed_bare_face": "each element's outermost atom lies at a depth of 0.0 Å for N and 0.1 Å for Pa", "bare_work_function_eV": 2.7}, "film": {"formula": "WSi2", "space_group": "I4/mmm", "lattice_lengths_A": [3.204, 3.204, 7.795], "face": "(001)", "cells_in_the_ending": 1, "outer_planes_before_relaxing": "Si, W at 1.3 Å, Si at 2.6 Å", "on_the_relaxed_bare_face": "each element's outermost atom lies at a depth of 0.0 Å for Si and 1.3 Å for W", "note": "The lattice lengths are the unstrained crystal's, and the bare levels the strained film's.", "bare_work_function_eV": 4.63}, "fit": "5 cells of WSi₂(001) on 4 of PaN(100), with [2-10] along [011], in 48.7 Å² and 85 atoms; the film is strained by −2.6% and −2.6% in the plane and +1.0% along its normal", "values": {"work_of_separation_J_per_m2": 2.97, "shortest_distance_across_A": 2.73, "contact_potential_eV": 1.92}, "standard_errors": {}, "definitions": {"work_of_separation_J_per_m2": "The energy to part the interface into two relaxed slabs, with the film still strained.", "shortest_distance_across_A": "The shortest distance between an atom of the substrate and one of the film.", "contact_potential_eV": "The film's work function less the substrate's, on the bare faces that join."}, "search": ["the learned potential PET-MAD, with D3's dispersion, relaxed 32 placings, and has a work of separation of 2.67 J/m² for this one", "PaN ends, before relaxing and in one cell of its face, in PaN, PaN at 2.5 Å", "WSi₂ ends, before relaxing and in one cell of its face, in Si, W at 1.3 Å, Si at 2.6 Å"], "other_endings": [], "bonding": "shortest distance across 2.73 Å (Si–Pa, the film's atom first); contacts within 1.17 times their covalent radii and 0.7 Å of both atoms' shortest: Si–Pa 20.5 per nm² at 2.73–3.42 Å", "structure": {"cell_A": [[6.98, 0.0, 0.0], [0.0, 6.98, 0.0], [0.0, 0.0, 36.0]], "symbols": "Pa N Pa N Pa N Pa N Pa N Pa N Pa N Pa N Pa N Pa N Pa N Pa N Pa N Pa N Pa N Pa N Pa N Pa N Pa N Pa N Si W Si Si W Si Si W Si Si W Si Si W Si Si W Si Si W Si Si W Si Si W Si Si W Si Si W Si Si W Si Si W Si Si W Si Si W Si", "substrate_atoms": 40, "positions_from_the_learned_potential_A": [[6.97, 6.97, 6.58], [1.71, 1.74, 6.51], [1.74, 1.74, 8.96], [6.97, 6.98, 8.87], [0.0, 0.0, 11.42], [1.74, 1.74, 11.42], [1.74, 1.76, 13.87], [6.95, 6.97, 13.94], [0.05, 6.7, 16.5], [1.54, 1.53, 16.1], [6.97, 3.48, 6.58], [1.71, 5.23, 6.51], [1.74, 5.23, 8.96], [6.97, 3.49, 8.87], [-0.0, 3.49, 11.42], [1.74, 5.23, 11.42], [1.75, 5.21, 13.88], [0.0, 3.47, 14.01], [0.0, 3.23, 16.64], [1.96, 5.41, 16.11], [3.48, 6.97, 6.58], [5.2, 1.74, 6.51], [5.23, 1.74, 8.96], [3.48, 6.98, 8.87], [3.49, -0.0, 11.42], [5.23, 1.74, 11.42], [5.24, 1.77, 13.88], [3.5, 0.03, 13.92], [3.5, 0.27, 16.42], [5.16, 1.88, 16.13], [3.48, 3.48, 6.58], [5.2, 5.23, 6.51], [5.23, 5.23, 8.96], [3.48, 3.49, 8.87], [3.49, 3.49, 11.42], [5.23, 5.23, 11.42], [5.26, 5.22, 13.88], [3.48, 3.53, 13.98], [3.52, 3.73, 16.57], [5.17, 5.31, 16.14], [5.07, 3.62, 29.49], [5.76, 5.71, 28.14], [5.07, 3.61, 26.9], [5.76, 5.71, 25.58], [5.07, 3.62, 24.26], [5.77, 5.71, 22.95], [5.07, 3.61, 21.63], [5.77, 5.73, 20.39], [5.12, 3.62, 19.03], [6.47, 0.82, 29.49], [0.18, 2.92, 28.14], [6.46, 0.82, 26.9], [0.18, 2.92, 25.58], [6.46, 0.82, 24.26], [0.18, 2.92, 22.96], [6.46, 0.83, 21.62], [0.18, 2.93, 20.38], [6.45, 0.94, 19.0], [2.28, 2.22, 29.49], [2.97, 4.31, 28.14], [2.28, 2.22, 26.9], [2.97, 4.31, 25.58], [2.27, 2.22, 24.26], [2.97, 4.31, 22.96], [2.27, 2.2, 21.61], [2.98, 4.29, 20.38], [2.26, 2.3, 18.95], [3.67, 6.41, 29.49], [4.37, 1.52, 28.14], [3.67, 6.41, 26.9], [4.37, 1.52, 25.58], [3.67, 6.41, 24.26], [4.37, 1.52, 22.95], [3.67, 6.41, 21.62], [4.35, 1.51, 20.35], [3.68, 6.26, 19.04], [0.88, 5.01, 29.49], [1.58, 0.13, 28.14], [0.88, 5.01, 26.9], [1.58, 0.12, 25.58], [0.88, 5.01, 24.26], [1.57, 0.13, 22.95], [0.89, 5.02, 21.62], [1.57, 0.12, 20.3], [0.85, 4.97, 18.98]], "relaxed_positions_A": [[6.97, 6.97, 6.58], [1.71, 1.74, 6.51], [1.74, 1.74, 8.96], [6.97, 6.98, 8.87], [0.0, 0.0, 11.42], [1.74, 1.74, 11.42], [1.72, 1.76, 13.85], [6.98, 6.96, 14.01], [0.05, 6.78, 16.49], [1.56, 1.58, 16.07], [6.97, 3.48, 6.58], [1.71, 5.23, 6.51], [1.74, 5.23, 8.96], [6.97, 3.49, 8.87], [0.0, 3.49, 11.42], [1.74, 5.23, 11.42], [1.76, 5.22, 13.84], [-0.0, 3.47, 14.05], [-0.03, 3.28, 16.65], [1.94, 5.35, 16.09], [3.48, 6.97, 6.58], [5.2, 1.74, 6.51], [5.23, 1.74, 8.96], [3.48, 6.98, 8.87], [3.49, 0.0, 11.42], [5.23, 1.74, 11.42], [5.24, 1.77, 13.84], [3.5, 0.02, 13.99], [3.48, 0.19, 16.42], [5.25, 1.77, 16.09], [3.48, 3.48, 6.58], [5.2, 5.23, 6.51], [5.23, 5.23, 8.96], [3.48, 3.49, 8.87], [3.49, 3.49, 11.42], [5.23, 5.23, 11.42], [5.24, 5.23, 13.85], [3.49, 3.52, 14.05], [3.51, 3.68, 16.61], [5.18, 5.29, 16.11], [5.06, 3.61, 29.41], [5.75, 5.7, 28.06], [5.05, 3.61, 26.81], [5.75, 5.7, 25.49], [5.05, 3.61, 24.18], [5.75, 5.71, 22.86], [5.06, 3.61, 21.55], [5.76, 5.74, 20.3], [5.13, 3.62, 18.98], [6.45, 0.82, 29.41], [0.17, 2.91, 28.06], [6.45, 0.82, 26.81], [0.17, 2.91, 25.49], [6.45, 0.82, 24.18], [0.17, 2.92, 22.87], [6.46, 0.84, 21.52], [0.18, 2.95, 20.3], [6.48, 1.05, 18.91], [2.26, 2.22, 29.41], [2.96, 4.31, 28.06], [2.26, 2.21, 26.81], [2.96, 4.31, 25.49], [2.26, 2.22, 24.18], [2.96, 4.3, 22.87], [2.25, 2.19, 21.52], [2.96, 4.26, 20.3], [2.19, 2.27, 18.83], [3.66, 6.4, 29.41], [4.35, 1.52, 28.06], [3.66, 6.4, 26.81], [4.35, 1.52, 25.49], [3.66, 6.4, 24.18], [4.36, 1.52, 22.85], [3.64, 6.4, 21.52], [4.33, 1.5, 20.22], [3.63, 6.16, 18.95], [0.87, 5.01, 29.41], [1.56, 0.12, 28.06], [0.87, 5.01, 26.81], [1.56, 0.12, 25.49], [0.86, 5.01, 24.18], [1.56, 0.12, 22.86], [0.88, 5.03, 21.53], [1.56, 0.12, 20.17], [0.87, 4.98, 18.9]], "largest_force_eV_per_A": 0.063}, "run_times": ["structure search with the learned potential PET-MAD and D3 (85 atoms): 102 s on 16 vCPUs (Intel Xeon).", "r²SCAN+rVV10 relaxation of a slab in our DFT code, 2 runs (40 to 85 atoms): 311 to 833 s each on 16 vCPUs (AMD EPYC).", "r²SCAN+rVV10 single point of a slab in our DFT code, 2 runs (40 to 85 atoms): 197 to 920 s each on 16 vCPUs (AMD EPYC).", "r²SCAN+rVV10 relaxation of a slab in our DFT code (45 atoms): 64 s on 16 vCPUs (Intel Xeon).", "r²SCAN+rVV10 single point of a slab in our DFT code (45 atoms): 20 s on 16 vCPUs (AMD EPYC)."]}